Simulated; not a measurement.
{"series": "CH2CHCHCHO* → CH2CHCHCO* + H*, on the clean faces of conductors", "what_changes": "the face", "about": "These values are gathered from the members' own records, and the series may have further members that aren't given here. A pair of members is compared in the methods that have both. The methods disagree on it if two put it in opposite orders, each by more than any stated margin, and it's otherwise too close to tell if one is within that margin. Signs are counted likewise. A percentage is null where the mean size is within the margin. Agreement between methods doesn't show that they're right.", "quantities": [{"quantity": "the reaction's energy, in eV", "methods_and_checks": ["Plane-wave PAW DFT. rev-vdW-DF2 made the structures and vibrations, from starts that learned potentials proposed, and r²SCAN+rVV10, optB88-vdW and RPBE are single points on those structures. optB88-vdW is close kin to rev-vdW-DF2, so their agreement shows little, and RPBE has no dispersion, so it binds large fragments too weakly. A star marks what is adsorbed. Each fragment is alone in its cell on a clean face, where a film that grows is crowded and rough. Energies are electronic, with no zero-point energy unless they say so. Against 9 binding energies of H, O and small molecules on Ru, Rh and Ir, derived from measurements, the mean absolute error was 0.33 eV (29% of the mean size) in rev-vdW-DF2, 0.49 (43%) in r²SCAN+rVV10, 0.33 (29%) in optB88-vdW and 0.29 (25%) in RPBE. In rev-vdW-DF2, all of them were too strong. RPBE's error is mostly that of NH₃ and two alkanes, which it binds too weakly or not at all. In rev-vdW-DF2, 7 differences between them of over 0.2 eV (0.61 on average) were 25% off, and 100% had the right sign. So rev-vdW-DF2 missed our pass mark (0.2 eV and 25%, with differences under 50% off and 85% right in sign). Trends between faces are barely tested. No measured case had a halogen, a precursor or a large ligand, or was on Mo or a compound."], "members": [{"member": "Ir(211)", "rev-vdW-DF2": 0.02, "r²SCAN+rVV10": 0.08, "optB88-vdW": 0.04, "RPBE": -0.09}, {"member": "Rh(111)", "rev-vdW-DF2": -0.32, "r²SCAN+rVV10": -0.36, "optB88-vdW": -0.21, "RPBE": -0.24}, {"member": "Rh(211)", "rev-vdW-DF2": 0.14, "r²SCAN+rVV10": 0.03, "optB88-vdW": 0.22, "RPBE": 0.46}, {"member": "Ru(0001)", "rev-vdW-DF2": -0.34, "r²SCAN+rVV10": -0.36, "optB88-vdW": -0.27, "RPBE": -0.3}], "agreement": {"margin": 0.05, "all methods but RPBE": {"on_each_member's_sign": {"agree": 2, "disagree": 0, "too_close_to_tell": 2}, "on_each_pair's_order": {"agree": 4, "disagree": 0, "too_close_to_tell": 2}}, "all methods": {"on_each_member's_sign": {"agree": 2, "disagree": 1, "too_close_to_tell": 1}, "on_each_pair's_order": {"agree": 4, "disagree": 0, "too_close_to_tell": 2}}, "r²SCAN+rVV10 against rev-vdW-DF2": {"on_each_member's_sign": {"agree": 2, "disagree": 0, "too_close_to_tell": 2}, "on_each_pair's_order": {"agree": 4, "disagree": 0, "too_close_to_tell": 2}, "mean_difference": -0.0275, "mean_absolute_difference_as_percent_of_the_mean_size": 28.0, "mean_absolute_difference_in_changes_between_members_as_percent_of_their_mean_size": 29.8}, "optB88-vdW against rev-vdW-DF2": {"on_each_member's_sign": {"agree": 3, "disagree": 0, "too_close_to_tell": 1}, "on_each_pair's_order": {"agree": 5, "disagree": 0, "too_close_to_tell": 1}, "mean_difference": 0.07, "mean_absolute_difference_as_percent_of_the_mean_size": 34.1, "mean_absolute_difference_in_changes_between_members_as_percent_of_their_mean_size": 15.7}, "RPBE against rev-vdW-DF2": {"on_each_member's_sign": {"agree": 3, "disagree": 0, "too_close_to_tell": 1}, "on_each_pair's_order": {"agree": 5, "disagree": 0, "too_close_to_tell": 1}, "mean_difference": 0.0825, "mean_absolute_difference_as_percent_of_the_mean_size": 67.1, "mean_absolute_difference_in_changes_between_members_as_percent_of_their_mean_size": 74.7}}}, {"quantity": "the barrier, as the rise from the reactants to the highest of them, the top and the products, in eV", "methods_and_checks": ["Plane-wave PAW DFT. rev-vdW-DF2 made the structures and vibrations, from starts that learned potentials proposed, and r²SCAN+rVV10, optB88-vdW and RPBE are single points on those structures. optB88-vdW is close kin to rev-vdW-DF2, so their agreement shows little, and RPBE has no dispersion, so it binds large fragments too weakly. A star marks what is adsorbed. Each fragment is alone in its cell on a clean face, where a film that grows is crowded and rough. Energies are electronic, with no zero-point energy unless they say so. Against 15 barriers of small molecules on Ru, Rh, Ir and NiAl, derived from measurements (three are those of functionals that match molecular beams, one of them RPBE), the mean absolute error was 0.41 eV (46% of the mean size) in rev-vdW-DF2, 0.50 (55%) in r²SCAN+rVV10, 0.35 (39%) in optB88-vdW and 0.16 (18%) in RPBE. On average rev-vdW-DF2 put the 7 from the gas 0.56 eV (77%) too low, the 5 splittings on the surface 0.29 eV (31%) too low and the 3 recombinations 0.28 eV (22%) too high. In rev-vdW-DF2, 29 differences between them of over 0.2 eV (0.87 on average) were 58% off, and 86% had the right sign. So rev-vdW-DF2 missed our pass mark (0.2 eV and 25%, with differences under 50% off and 85% right in sign). RPBE met it. Trends between faces are barely tested. No measured case had a halogen, a precursor or a large ligand, or was on Mo or a silicide."], "members": [{"member": "Ir(211)", "rev-vdW-DF2": 0.78, "r²SCAN+rVV10": 0.87, "optB88-vdW": 0.78, "RPBE": 0.68}, {"member": "Rh(111)", "rev-vdW-DF2": 0.29, "r²SCAN+rVV10": 0.28, "optB88-vdW": 0.39, "RPBE": 0.37}, {"member": "Rh(211)", "rev-vdW-DF2": 0.8, "r²SCAN+rVV10": 0.77, "optB88-vdW": 0.89, "RPBE": 1.2}, {"member": "Ru(0001)", "rev-vdW-DF2": 0.23, "r²SCAN+rVV10": 0.23, "optB88-vdW": 0.29, "RPBE": 0.27}], "agreement": {"margin": 0.05, "all methods but RPBE": {"on_each_member's_sign": {"agree": 4, "disagree": 0}, "on_each_pair's_order": {"agree": 4, "disagree": 1, "too_close_to_tell": 1}}, "all methods": {"on_each_member's_sign": {"agree": 4, "disagree": 0}, "on_each_pair's_order": {"agree": 4, "disagree": 1, "too_close_to_tell": 1}}, "r²SCAN+rVV10 against rev-vdW-DF2": {"on_each_member's_sign": {"agree": 4, "disagree": 0}, "on_each_pair's_order": {"agree": 4, "disagree": 0, "too_close_to_tell": 2}, "mean_difference": 0.0125, "mean_absolute_difference_as_percent_of_the_mean_size": 6.2, "mean_absolute_difference_in_changes_between_members_as_percent_of_their_mean_size": 16.8}, "optB88-vdW against rev-vdW-DF2": {"on_each_member's_sign": {"agree": 4, "disagree": 0}, "on_each_pair's_order": {"agree": 5, "disagree": 0, "too_close_to_tell": 1}, "mean_difference": 0.0625, "mean_absolute_difference_as_percent_of_the_mean_size": 11.9, "mean_absolute_difference_in_changes_between_members_as_percent_of_their_mean_size": 15.0}, "RPBE against rev-vdW-DF2": {"on_each_member's_sign": {"agree": 4, "disagree": 0}, "on_each_pair's_order": {"agree": 5, "disagree": 0, "too_close_to_tell": 1}, "mean_difference": 0.105, "mean_absolute_difference_as_percent_of_the_mean_size": 29.5, "mean_absolute_difference_in_changes_between_members_as_percent_of_their_mean_size": 70.0}}}]}